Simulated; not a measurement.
{"formula": "Ag2CuBr2Cl", "space_group": "Cmc2_1", "property": "spin–orbit splittings at the band edges", "method": {"name": "r²SCAN with spin–orbit coupling", "program": "dft", "known_error": "In our tests on 11 semiconductors with no atom heavier than tellurium, r²SCAN's split-off energies were typically 5% under the measured ones (in Carrier and Wei, arXiv:cond-mat/0403409), while its gaps are usually too narrow, and its spin splittings have had only one test against measurement (Sakano et al., arXiv:1205.3005)."}, "notes": ["The bands, and so the gap, were made self-consistent with spin–orbit coupling, with no atom moved.", "Coordinates of k are in the reciprocal axes of the conventional cell.", "The remaining notes are on the crystal's structure and ground state.", "r²SCAN binds monovalent Cu in halides too weakly against divalent Cu and the metal, by 0.3 to 0.5 eV for each Cu atom in our tests against measurement. So it makes the real CuCl, CuBr and CuI unstable, and halides with less Cu too stable.", "r²SCAN+rVV10 puts Cu's and Ag's filled d levels too high, so such a compound's gap is typically 1 to 2 eV too narrow, and can close."], "caution": "Some of these results are doubtful; see the notes after them.", "structure": {"cell": {"a": 14.43, "b": 6.642, "c": 5.668}, "sites": [["Ag", "8b", 0.1637, 0.086, 0], ["Cu", "4a", 0, 0.4369, 0.4489], ["Br", "8b", 0.1561, 0.3067, 0.589], ["Cl", "4a", 0, 0.2461, 0.1049]], "relaxed_in": "r²SCAN+rVV10", "starting_structure": "a calculated one from the Alexandria database"}, "values": {"r²SCAN_gap_without_the_coupling_eV": 0.71, "r²SCAN_gap_with_the_coupling_eV": 0.7, "valence_top_at": "near k = (1, 0.25, 0)", "conduction_bottom_at": "Γ", "valence_spin_splitting_meV": 8, "conduction_spin_splitting_meV": 0, "conduction_spin_splitting_coefficient_α_eV_Å": 0.06}, "ground_state": {"method": "r²SCAN+rVV10", "program": "dft", "energy_above_hull_meV_per_atom": 57, "magnetic_order": "none"}, "notes_on_the_results": {"notes": ["r²SCAN's gap with the coupling, 0.70 eV, is well under HSE06's with spin–orbit coupling, 1.79, which can make the spin splittings many times too large.", "Without the coupling, neither edge is a threefold level that lies clear of the other bands, so no split-off energy is given.", "Spins at the valence edge: the band's two branches lie 8.2 meV apart. The edge is a valley away from the k-points at which time reversal makes them meet, so it has no linear coefficient.", "Spins at the conduction edge: the band's two branches lie within 1 meV of each other. Near Γ they part by 2αk, with a linear coefficient α of 0.06 eV Å along [1 0 0] and next to nothing across it. The spins keep mostly to one axis, along [0 1 0]. Their component along it makes up 100% of their squared length, with each direction of k weighted by its splitting squared. Rashba's pattern makes up 47% of the spins' squared length, with the same weights.", "The remaining notes are on the crystal's structure and ground state.", "The crystal's relaxation moved far from the starting structure."]}, "run_times": {"this_property": ["r²SCAN single point, 2 runs (12 atoms): 13 s (36 k-points) and 28 s (160 k-points) on 4 vCPUs (Intel Xeon).", "r²SCAN single point with band energies (12 atoms, 96 k-points, bands at 96 k-points): 13 s on 16 vCPUs (Intel Xeon).", "r²SCAN single point with band energies, 2 runs (12 atoms, 96 k-points): 27 s (bands at 11 k-points) and 31 s (bands at 17 k-points) on 4 vCPUs (Intel Xeon).", "r²SCAN+SOC single point with band energies (12 atoms, 75 k-points, with a search for the band edges over many further k-points): 66 s on 16 vCPUs (Intel Xeon).", "Together these used 28 vCPU-minutes."]}}